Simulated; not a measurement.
{"property": "core-level binding energies and their shifts (XPS)", "surface": "bare cubic TaN(100), distorted", "species": "BuSH (butanethiol), adsorbed whole. Its S is bonded to 1 Ta of the surface.", "series": ["Core levels after adsorption of H2S and the thiols, RSH, on bare cubic TaN(100), distorted, changing the group R", "Core levels after adsorption of BuSH on the bare (100) faces of cubic nitrides and carbides, changing the compound"], "slab": "The slab was cut from the bulk crystal, with 3 atomic layers. The lowest is held at the bulk's places. The best arrangements from annealing with the learned potential PET-MAD-S were at most 0.01 eV lower in DFT. Here its cell has 48 Ta, 48 N, 4 C, S and 10 H in all, on 1.54 nm², which makes 0.65 of the added species per nm². Real cubic TaN has vacancies. This perfect, thin slab distorts, which lifts one top N in four and lowers the energy by about 0.17 eV for each top Ta. That pattern is this cell's, not a measured one, and an adsorbate can change it. The clean face is metastable, as a rearranged form of a slab of 64 atoms lies about 0.9 eV lower in r²SCAN+rVV10.", "definition": "A binding energy is the energy that takes one electron out of that atom's core shell, with the other electrons relaxed and the nuclei held, as in the main line of an X-ray photoelectron spectrum (XPS). It counts from the Fermi level. For a shift from a gas, the clean face's work function is added. A shift is this line less the other, so that a positive one is a higher binding energy. Its initial-state part is the change in the depth of the shell's Kohn–Sham level without a hole, and its final-state part is the rest, which is negative where the hole is better screened. Satellites, multiplets and vibrations are left out.", "method": "Plane-wave PAW DFT in VASP 6.6.1, in r²SCAN, RPBE and PBEsol, all on that one structure, with a cutoff of 450 eV, real-space projectors, Gaussian smearing of 0.15 eV, a Γ-centred 3×3 mesh, and the Coulomb kernel cut off across the vacuum. The PAW files are Ta_pv, N_GW, C, S_GW and H. Each energy is the difference of two self-consistent total energies, with and without the hole (ΔSCF). The hole is spherical and has no spin, and the rest of the core is frozen. The runs have no spin. The electron goes to the Fermi level. Our own classical correction, for a charge and its mirror image with the calculated dipole, takes out the repulsion of the hole's periodic images. Charges are Bader's, from critic2, and count the hole's own. They're only a rough guide to a shift, since a hole makes its atom's basin swell, and the border between two atoms of one element moves easily. So a species' gain of Bader electrons overstates what the hole draws from the slab, most of all where its atom is bonded to the surface. A bond here is a distance within about 0.4 Å of the sum of two covalent radii.", "scale": "The calculation gives only differences, so each functional is made to match one measured line of each element, which no shift depends on: S 2p3/2 at 170.2 eV in H2S gas (as given by Jolly, 1980); C 1s at 290.84 eV in CH4 gas (as given by Wang and Chong, 2025); Ta 4f7/2 at 21.6 eV from the Fermi level in tantalum (as given by the X-Ray Data Booklet); N 1s at 405.52 eV in NH3 gas (as given by Jana and Herbert, 2023).", "known_errors": "Our lab check was on faces of metals, clean and with atoms or small molecules. r²SCAN missed 19 measured shifts of the substrate's own top atoms by 0.07 eV on average, or 20% of their mean size (RPBE by 0.06 eV and PBEsol by 0.06 eV), and by 0.1 at most, and had the right sign in 15 of the 15 of 0.2 eV or more. It missed 34 binding energies by 0.20 eV on average, or 0.05% (RPBE by 0.26 eV and PBEsol by 0.27 eV), and by 0.7 at most. In a change of those from one species or surface to another it missed by 0.29 eV, or 23% of the changes' mean size. That met our own marks. It had no case like this one, with such a species on this sort of substrate, so these values' errors may be larger. The scale of Ta is set in a metallic crystal, and carries over to other materials less well. On such scales r²SCAN's binding energies of gases were off from measurements by -0.1 to +0.1 eV for Sn, -1.2 to -0.3 eV for Ti, -1.1 to -0.3 eV for Cr, +0.3 to +0.4 eV for Fe and +0.2 to +0.9 eV for Co (at most 0.3%), and no other element was tested. A distance between such a line and another element's has that error too, and shifts between like compounds should be surer. On the molecules by which we chose the PAW files, r²SCAN's shifts differed on average from those of all-electron PySCF, whose whole core relaxes, by 0.29 eV for S (6%; 6 molecules; 0.05 eV in the final-state part alone), 0.05 eV for C (1%; 10 molecules; 0.03 eV in the final-state part alone), 0.19 eV for Ta (6%; 3 molecules; 0.07 eV in the final-state part alone) and 0.04 eV for N (1%; 8 molecules; 0.02 eV in the final-state part alone). In tests on Al, Cu or Ru, a line moved by 0.02 eV on average and 0.07 at most with the holes twice as far apart, at the same coverage (6 holes, in PBEsol); by 0.01 eV on average and 0.02 at most with a finer k-mesh (6 holes, in PBEsol); by 0.04 eV on average and 0.14 at most with a cutoff of 600 eV and exact projectors (6 holes, in r²SCAN). At the top of a tall species the holes' distance moved one by 0.11 eV. No thicker slab of a metal was tested. No shift of a surface species from a free molecule was checked against measurements, and such a one also has the error of the face's vacuum level. The lines are for this coverage, and include the field of the species in the other cells. In three PBEsol tests outside metals, a quarter of the coverage moved a line by 0.14 to 0.37 eV, or 14 to 27% of the species' change to the vacuum level. A line also depends on its structure: bonds 0.02 Å shorter moved one molecule's Hf 4f by 0.22 eV.", "substrate": {"about": "Its own lines are of a hole in a supercell of 128 atoms of the bulk crystal, at the slab's calculated lattice. The scales' crystals have lattices of their own, so even a pure metal's line can differ a little from the one that sets its scale.", "doubt": "Ta's levels in the clean slab's middle lie 0.8 eV higher than the bulk's, from the Fermi level in r²SCAN. So the slab is probably too thin, or too distorted, and its lines and shifts may be off by as much.", "binding_energy_eV": {"Ta 4f7/2": {"r²SCAN": 24.02, "RPBE": 23.92, "PBEsol": 23.89}, "N 1s": {"r²SCAN": 398.42, "RPBE": 398.45, "PBEsol": 398.64}}, "clean_face's_work_function_eV": {"r²SCAN": 3.28, "RPBE": 3.18, "PBEsol": 3.49}, "work_function_with_the_species_in_r²SCAN_eV": 2.73}, "lines": [{"line": "S 2p3/2", "atom": "S1", "which_is": "S in BuSH, bonded to H and C, and to Ta of the surface", "atoms_like_it_with_itself": 1, "bond_lengths_ang": {"H": [1.35], "C": [1.83], "surface Ta": [2.63]}, "height_over_the_clean_face's_outermost_heavy_atom_ang": 2.0, "binding_energy_eV": {"r²SCAN": 164.49, "RPBE": 164.4, "PBEsol": 164.39}, "shifts": [{"from": "free BuSH's S bonded to H and C", "eV": {"r²SCAN": -1.27, "RPBE": -1.44, "PBEsol": -1.21}, "initial-state_part_in_r²SCAN_eV": 1.72, "final-state_part_in_r²SCAN_eV": -2.99}], "in_r²SCAN": {"bader_charge_without_and_with_the_hole_e": [-0.02, -0.19], "species'_gain_of_bader_electrons_with_the_hole": 0.84, "correction_for_the_hole's_images_already_included_eV": 0.0}}, {"line": "C 1s", "atom": "C2", "which_is": "C in BuSH, bonded to 2 H, C and S", "atoms_like_it_with_itself": 1, "bond_lengths_ang": {"H": [1.09, 1.09], "C": [1.52], "S": [1.83]}, "height_over_the_clean_face's_outermost_heavy_atom_ang": 2.6, "binding_energy_eV": {"r²SCAN": 286.26, "RPBE": 286.13, "PBEsol": 286.1}, "shifts": [{"from": "free BuSH's C bonded to 2 H, C and S", "eV": {"r²SCAN": -1.75, "RPBE": -1.9, "PBEsol": -1.74}, "initial-state_part_in_r²SCAN_eV": 0.96, "final-state_part_in_r²SCAN_eV": -2.71}], "in_r²SCAN": {"bader_charge_without_and_with_the_hole_e": [-0.06, -1.05], "species'_gain_of_bader_electrons_with_the_hole": 0.76, "correction_for_the_hole's_images_already_included_eV": -0.01}}, {"line": "C 1s", "atom": "C3", "which_is": "C in BuSH, bonded to 2 H and 2 C", "atoms_like_it_with_itself": 1, "bond_lengths_ang": {"H": [1.1, 1.1], "C": [1.52, 1.52]}, "height_over_the_clean_face's_outermost_heavy_atom_ang": 3.0, "doubt": "With a hole in every cell the work function is under 2 eV, so the species probably draws too many electrons. In one such test, putting the holes twice as far apart cut those by 30%, and the line by 0.11 eV.", "binding_energy_eV": {"r²SCAN": 286.18, "RPBE": 286.09, "PBEsol": 285.96}, "shifts": [{"from": "free BuSH's C bonded to 2 H and 2 C (the one at 290.70 eV in r²SCAN, 1.52 and 1.53 Å from its heavy neighbours)", "eV": {"r²SCAN": -1.24, "RPBE": -1.38, "PBEsol": -1.3}, "initial-state_part_in_r²SCAN_eV": 0.72, "final-state_part_in_r²SCAN_eV": -1.96}], "in_r²SCAN": {"bader_charge_without_and_with_the_hole_e": [0.01, -1.08], "species'_gain_of_bader_electrons_with_the_hole": 0.44, "correction_for_the_hole's_images_already_included_eV": -0.05}}, {"line": "C 1s", "atom": "C4", "which_is": "C in BuSH, bonded to 2 H and 2 C", "atoms_like_it_with_itself": 1, "bond_lengths_ang": {"H": [1.1, 1.11], "C": [1.52, 1.52]}, "height_over_the_clean_face's_outermost_heavy_atom_ang": 2.7, "doubt": "With a hole in every cell the work function is under 2 eV, so the species probably draws too many electrons. In one such test, putting the holes twice as far apart cut those by 30%, and the line by 0.11 eV.", "binding_energy_eV": {"r²SCAN": 286.13, "RPBE": 286.02, "PBEsol": 285.93}, "shifts": [{"from": "free BuSH's C bonded to 2 H and 2 C (the one at 290.65 eV in r²SCAN, 1.52 and 1.53 Å from its heavy neighbours)", "eV": {"r²SCAN": -1.24, "RPBE": -1.39, "PBEsol": -1.28}, "initial-state_part_in_r²SCAN_eV": 1.14, "final-state_part_in_r²SCAN_eV": -2.38}], "in_r²SCAN": {"bader_charge_without_and_with_the_hole_e": [0.1, -1.05], "species'_gain_of_bader_electrons_with_the_hole": 0.53, "correction_for_the_hole's_images_already_included_eV": -0.03}}, {"line": "C 1s", "atom": "C5", "which_is": "C in BuSH, bonded to 3 H and C", "atoms_like_it_with_itself": 1, "bond_lengths_ang": {"H": [1.09, 1.09, 1.1], "C": [1.52]}, "height_over_the_clean_face's_outermost_heavy_atom_ang": 3.1, "doubt": "With a hole in every cell the work function is under 2 eV, so the species probably draws too many electrons. In one such test, putting the holes twice as far apart cut those by 30%, and the line by 0.11 eV.", "binding_energy_eV": {"r²SCAN": 285.98, "RPBE": 285.88, "PBEsol": 285.73}, "shifts": [{"from": "free BuSH's C bonded to 3 H and C", "eV": {"r²SCAN": -1.38, "RPBE": -1.55, "PBEsol": -1.46}, "initial-state_part_in_r²SCAN_eV": 0.56, "final-state_part_in_r²SCAN_eV": -1.94}], "in_r²SCAN": {"bader_charge_without_and_with_the_hole_e": [-0.04, -1.12], "species'_gain_of_bader_electrons_with_the_hole": 0.43, "correction_for_the_hole's_images_already_included_eV": -0.05}}, {"line": "Ta 4f7/2", "atom": "Ta6", "which_is": "surface Ta bonded to 5 N, and to S of the species", "atoms_like_it_with_itself": 1, "bond_lengths_ang": {"N": [2.19, 2.21, 2.22, 2.23, 2.33], "species S": [2.63]}, "height_over_the_clean_face's_outermost_heavy_atom_ang": -0.6, "binding_energy_eV": {"r²SCAN": 23.83, "RPBE": 23.7, "PBEsol": 23.67}, "shifts": [{"from": "the substrate's own line", "eV": {"r²SCAN": -0.19, "RPBE": -0.22, "PBEsol": -0.22}, "initial-state_part_in_r²SCAN_eV": -0.29, "final-state_part_in_r²SCAN_eV": 0.1}], "in_r²SCAN": {"bader_charge_without_and_with_the_hole_e": [1.82, 1.32], "correction_for_the_hole's_images_already_included_eV": 0.0}}], "agreement_of_the_functionals": {"shifts_whose_sign_they_agree_on": 6, "shifts_whose_sign_they_disagree_on": 0, "their_mean_span": "0.15 eV, or 12% of the shifts' mean size"}, "clean_face's_top_atoms'_binding_energies_in_r²SCAN_eV": ["Ta bonded to 5 N, 0.7 Å deep: 23.85"], "structure": {"about": "In Å, with z along the outward normal. The atoms with lines are numbered, and the rest of the species and the slab's nearest atoms follow.", "cell_ang": [[12.409, 0.0, 0.0], [0.0, 12.409, 0.0], [0.0, 0.0, 19.0]], "atoms": ["S1 0.00 0.00 0.00", "C2 -1.18 -1.25 0.63", "C3 -1.53 -3.72 1.02", "C4 -0.52 -2.61 0.71", "C5 -0.88 -5.09 1.09", "Ta6 0.10 -0.11 -2.63", "H -0.35 -5.31 0.16", "H -0.15 -5.14 1.90", "H -1.62 -5.87 1.24", "H -2.05 -3.49 1.96", "H -2.30 -3.72 0.23", "H 0.28 -2.60 1.46", "H -0.01 -2.85 -0.24", "H -1.52 -0.92 1.61", "H -2.03 -1.28 -0.06", "H -0.84 1.06 0.06", "N 1.69 -1.58 -2.27", "N 0.03 0.16 -4.82", "N -1.56 -1.58 -2.58", "N 1.54 1.56 -2.35", "N -1.55 1.54 -2.57", "Ta 0.12 -3.03 -2.70", "Ta 1.42 -1.55 -4.63", "Ta 3.06 0.03 -2.71", "Ta -1.39 -1.55 -4.78", "Ta 0.14 6.08 -2.67", "N -1.54 -4.67 -2.56", "Ta 1.71 1.54 -4.69", "Ta -3.22 -3.23 -2.67", "N 1.53 7.74 -2.32", "Ta -3.23 0.11 -2.67", "Ta -1.68 1.52 -4.80", "Ta 0.15 3.22 -2.67", "N -4.65 -4.67 -1.98", "N -4.61 -1.56 -2.37"]}, "run_times": ["the ground state of a slab in VASP, in PBEsol and then RPBE and then r²SCAN (111 atoms): 2,220 s on 16 vCPUs (AMD EPYC).", "a core hole of a slab in VASP, in PBEsol and then RPBE and then r²SCAN, 6 runs (111 atoms): 2,128 to 2,918 s each on 16 vCPUs (AMD EPYC)."]}